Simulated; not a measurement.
{"formula": "Na2La2PaSe6", "space_group": "C2/m", "property": "magnetic ground state among collinear orders", "method": {"name": "r²SCAN+rVV10", "program": "dft", "known_error": "On compounds of Ce, Yb and the actinides in our tests, it told rightly whether a magnet has a net moment or is an antiferromagnet in 29 of 41, and gave moments to 30 of 43 that have no magnetic order. Its competing phases and elements may have used any of our builds. Put on one zero, their energies agreed within 0.13 meV per atom in nine of ten, but about one magnetic run in fifty ended in another state."}, "notes": ["The moments are spins alone, and a site's is that within a sphere whose radius is about 0.4 of its atom's shortest bond.", "The values with spin–orbit coupling rest on a further run, with no atom moved and the spins started along c. All the others leave it out.", "Few compounds of Pa have been made, so a missing competing phase is likelier than usual.", "A partly filled 5f shell has several states in r²SCAN, and a calculation can end in one that is up to 0.1 eV per atom above the lowest, with another gap and another ranking of the magnetic orders.", "The moments on protactinium are the spins alone, without the orbital moment, which opposes the spin and is usually as large or larger. The real moments on protactinium, and their order, may be quite different, or they may vanish.", "r²SCAN puts the filled 5f levels of protactinium too high and the empty ones too low, so the real gap may be much wider than r²SCAN's.", "With spin–orbit coupling a gap in r²SCAN+rVV10 is usually too narrow, so it needn't be nearer the real one than the gap without."], "caution": "Some of these results are doubtful; see the notes after them.", "values": {"magnetic_order": "ferromagnetic", "kind_of_order_is_decided_in_this_method": false, "net_moment_μB_per_formula_unit": 1.0, "magnetisation_T": 0.036, "site_moments_μB": {"Pa": 0.96}, "with_spin_orbit": {"sizes_of_spin_moments_μB": {"Pa": 0.87}, "net_spin_moment_μB_per_formula_unit": 0.93}, "without_it_on_the_same_k_points": {"sizes_of_spin_moments_μB": {"Pa": 0.96}, "net_spin_moment_μB_per_formula_unit": 1.0}, "list_of_orders": [{"order": "parallel spins", "energy_meV_per_magnetic_atom": 0}, {"order": "spins opposed in all of the Pa–Pa pairs at 7.19 Å and none at 7.46 Å", "energy_meV_per_magnetic_atom": 0.1}, {"order": "spins opposed in none of the Pa–Pa pairs at 7.19 Å and half at 7.46 Å", "energy_meV_per_magnetic_atom": 1.4}, {"order": "spins opposed in none of the Pa–Pa pairs at 7.19 Å and all at 7.46 Å", "energy_meV_per_magnetic_atom": 1.6}]}, "structure": {"cell": {"a": 7.527, "b": 12.883, "c": 7.193, "beta": 110.24}, "sites": [["Na", "4g", 0, 0.1695, 0], ["La", "4h", 0, 0.3352, 0.5], ["Pa", "2c", 0, 0, 0.5], ["Se", "4i", 0.236, 0, 0.2632], ["Se", "8j", 0.2372, 0.1618, 0.7365]], "relaxed_in": "r²SCAN+rVV10", "starting_structure": "a calculated one from the Alexandria database"}, "ground_state": {"method": "r²SCAN+rVV10", "program": "dft", "energy_above_hull_meV_per_atom": 63}, "notes_on_the_results": {"notes": ["By their coarse meshes of k-points, the list's energies can be several meV off.", "The magnetic order is undecided, since the lowest states are too close to rank with confidence. One of them has opposed spins and no net moment, and the values are for another. The spins lie 7.2 Å or more apart and hardly couple, so they would be paramagnetic at all but the lowest temperatures.", "This is the lowest state found from seven collinear starts. The list's distances and energies, per Pa, are from rougher runs with fewer k-points, on the structure relaxed from parallel spins. With the full k-points, and relaxed only where that promised a gain, the best other state lies 0.1 meV per Pa higher. In the rougher runs, an opposed order at +1.6 meV per Pa has a gap in r²SCAN+rVV10 that is 0.05 eV wider than parallel spins'. The list leaves out further states, from +1.6 up."]}}